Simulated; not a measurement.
{"formula": "Hf2ZrRh3", "space_group": "P4/mmm", "property": "plasma frequency and Fermi velocity", "method": {"name": "r²SCAN", "program": "The DFT code and BoltzTraP2 26.3.1", "known_error": "In our tests on 28 metals, its plasma frequencies missed the measured ones by 13% in the median and were mostly too high, most of all in the magnets Fe and FeSn, at 1.7 and 2.6 times the measured."}, "notes": ["BoltzTraP2 interpolated the bands from 3234 irreducible k-points. The sums over the Fermi surface are at 300 K, without spin–orbit coupling. The plasma frequency is Drude's, unscreened. All electrons are taken to have one mean free path λ, which isn't calculated. Correlations that make electrons heavier are left out."], "structure": {"cell": {"a": 3.174, "c": 10.383}, "sites": [["Hf", "2g", 0, 0, 0.3355], ["Zr", "1a", 0, 0, 0], ["Rh", "1d", 0.5, 0.5, 0.5], ["Rh", "2h", 0.5, 0.5, 0.1869]], "relaxed_in": "r²SCAN", "starting_structure": "a calculated one from the Alexandria database"}, "values": {"plasma_frequency_eV": 4.49, "rms_fermi_velocity_1e5_m_per_s": 4.1, "resistivity_times_mean_free_path_1e-16_ohm_m2": 11.1, "lowest_plasma_frequency_eV": 3.26, "highest_plasma_frequency_eV": 5.0, "resistivity_times_mean_free_path_along_best_axis_1e-16_ohm_m2": 9.42, "resistivity_times_mean_free_path_along_worst_axis_1e-16_ohm_m2": 17.0}, "ground_state": {"method": "r²SCAN", "program": "dft", "energy_above_hull_meV_per_atom": 74, "magnetic_order": "none"}, "notes_on_the_results": {"notes": ["The plasma frequency is 5.00 eV in the ab plane and 3.26 along c, with a root mean square of 4.49. On their own k-mesh, these sums have 0.80 states per eV and atom at the Fermi level.", "The resistivity times λ is 9.42 × 10⁻¹⁶ Ω m² in the ab plane and 17.0 along c, with a harmonic mean of 11.1."]}, "run_times": {"this_property": ["r²SCAN single point with band energies, 6 runs (6 atoms, 432 k-points): from 11 s (bands at 84 k-points) to 28 s (bands at 320 k-points) on 4 vCPUs (AMD EPYC), summing to 2.3 min.", "r²SCAN single point with band energies, 4 runs (6 atoms, 432 k-points): from 10 s (bands at 462 k-points) to 22 s (bands at 1,617 k-points) on 16 vCPUs (AMD EPYC), summing to 66 s.", "BoltzTraP2, band interpolation and Boltzmann transport, 4 runs (6 atoms, 7 bands): from 7 s (198 irreducible k-points) to 17 s (1,200 irreducible k-points) on 4 vCPUs (AMD EPYC), summing to 39 s.", "BoltzTraP2, band interpolation and Boltzmann transport (6 atoms, 7 bands, 3,234 irreducible k-points): 83 s on 32 vCPUs (AMD EPYC).", "Together these used 74 vCPU-minutes."]}}